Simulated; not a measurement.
{"formula": "Ag2HgF4", "space_group": "Imma", "property": "relaxed structure and formation energy", "method": {"name": "r²SCAN", "program": "our DFT code", "known_error": "On oxides and halides in our tests, it missed measured formation enthalpies by 0.07 eV per atom and volumes by 1% on average. Its competing phases and elements may have used any of our builds. Put on one zero, their energies agreed within 0.13 meV per atom in nine of ten, but about one magnetic run in fifty ended in another state."}, "notes": ["The values with spin–orbit coupling rest on a further run, with no atom moved. All the others leave it out. In our tests on six compounds, our DFT code and VASP differed by 0.01 eV per atom on average in the coupling's effect on the formation energy.", "The hull is built from a list of measured and predicted phases of these elements, in the same method. Most of those were relaxed by a learned potential and then loosely by DFT, which in a few left the potential's cell as it was.", "In our tests the cohesive energies of 22 transition metals missed by 0.4 eV per atom on average, and a compound carries its elements' errors in proportion.", "A label such as Ag1 counts that element's sites, in the structure's order.", "The formation energy is relative to fcc Ag, solid Hg and F₂ molecules.", "Our list of phases has no other structure of this formula, so none was compared.", "r²SCAN puts Cu's and Ag's filled d levels too high, so such a compound's gap is typically 1 to 2 eV too narrow, and can close."], "caution": "Some of these results are doubtful; see the notes after them.", "values": {"formation_energy_eV_per_atom": -1.286, "energy_above_hull_meV_per_atom": 68, "cohesive_energy_eV_per_atom": 2.67, "band_gap_eV": 0.39, "gap_is_direct": false, "least_direct_gap_eV": 0.4, "density_g_per_cm3": 7.03, "volume_Å3_per_atom": 16.61, "magnetic_order": "none", "formation_energy_with_spin_orbit_eV_per_atom": -1.275, "band_gap_with_spin_orbit_eV": 0.35, "least_direct_gap_with_spin_orbit_eV": 0.36, "dimensions_of_bonding": 3, "is_polar": false, "nearest_neighbours_Å": {"Hg–F": 2.21, "Ag–F": 2.31}, "neighbours": {"Ag1": "6 F (2 at 2.41 and 4 at 2.49 Å) and 2 Ag at 3.01 Å [AgF₆ octahedron, angles 78 to 102°]", "Ag2": "4 F (2 at 2.31 and 2 at 2.35 Å) [AgF₄, with angles of 79, 94 and 122°]", "Hg": "6 F (2 at 2.21 and 4 at 2.37 Å) [HgF₆ octahedron, angles 79 to 101°]", "F1": "1 Hg at 2.21 Å and 3 Ag (1 at 2.31 and 2 at 2.49 Å)", "F2": "2 Ag at 2.35 and 2.41 Å and 2 Hg at 2.37 Å"}, "shortest_distances_of_other_pairs_Å": {"Ag–Hg": 3.56, "Hg–Hg": 3.62}, "lowest_mixture_of_other_formulas": [{"formula": "AgF", "space_group": "P6_3/mmc", "share_of_atoms": 0.571, "formation_energy_eV_per_atom": -1.159, "structure_is_from": "our own calculations"}, {"formula": "HgF2", "space_group": "Fm-3m", "share_of_atoms": 0.429, "formation_energy_eV_per_atom": -1.614, "structure_is_from": "the Materials Project"}], "energy_above_that_mixture_meV_per_atom": 68}, "structure": {"cell": {"a": 6.017, "b": 7.235, "c": 10.685}, "sites": [["Ag", "4c", 0.25, 0.25, 0.25], ["Ag", "4e", 0, 0.25, 0.6454], ["Hg", "4a", 0, 0, 0], ["F", "8h", 0, -0.0166, 0.2066], ["F", "8i", 0.2508, 0.25, 0.0244]], "relaxed_in": "r²SCAN", "before_relaxation": {"source": "a calculated one from the Alexandria database", "space_group": "Imma", "cell": {"a": 6.555, "b": 7.339, "c": 10.61}, "sites": [["Ag", "4c", 0.25, 0.25, 0.25], ["Ag", "4e", 0, 0.25, 0.6462], ["Hg", "4a", 0, 0, 0], ["F", "8h", 0, 0.0015, 0.2166], ["F", "8i", 0.2345, 0.25, 0.0082]]}}, "notes_on_the_results": {"notes": ["DFT reaches this structure both by itself and after a learned potential has taken the relaxation's first steps. No distortion of lower symmetry was looked for, except any that an order of spins or orbitals brings, so the crystal may be unstable against one.", "With a gap as narrow as this crystal's, r²SCAN can put the wrong valley lowest, as it does in Ge.", "Through its 6 F, Ag1 shares edges with 2 Ag and 4 Hg, and corners with 6 Ag (Ag–F–Ag 116 to 141°). Through its 4 F, Ag2 shares corners with 6 Ag (Ag–F–Ag 116 to 141°) and 6 Hg. Through its 6 F, Hg shares edges with 4 Ag and 2 Hg, and corners with 6 Ag.", "The AgF in the mixture lies 20 meV per atom below a measured form, which is in space group Fm-3m (COD 9008598).", "The relaxed crystal is itself among the listed phases, one from Alexandria.", "No lower state came from starting with parallel or opposed spins.", "The band gap is indirect, from a point near k = (0, 0, 0.33) to Γ. At their nearest, the two edges' k-points lie 0.20 Å⁻¹ apart. The least direct gap lies at Γ. Here k is in the reciprocal axes of the conventional cell.", "Spin–orbit coupling changes the gap by at most a third, and on average narrows the direct gaps by under a third of the least one, so the bands are taken not to be inverted by it."]}, "run_times": {"relaxation_and_ground_state": ["The learned potential PET-MAD, first guess at the structure, which DFT may not use (14 atoms): 19 s on 4 vCPUs (AMD EPYC).", "Our DFT code, r²SCAN single point, 10 runs (14 atoms): from 9 s (48 k-points, light settings) to 38 s (48 k-points, spin-polarised, light settings) on 4 vCPUs (Intel Xeon), summing to 3.8 min.", "Our DFT code, r²SCAN relaxation (14 atoms, 75 k-points, 7 steps): 12 s on 16 vCPUs (Intel Xeon).", "Our DFT code, r²SCAN relaxation, 2 runs (14 atoms): 9 s (48 k-points, 2 steps) and 33 s (45 k-points, 7 steps) on 4 vCPUs (Intel Xeon).", "Our DFT code, r²SCAN single point with band energies (14 atoms, 5×5×5 k-mesh, bands at 103 k-points): 16 s on 16 vCPUs (Intel Xeon).", "Our DFT code, r²SCAN single point with band energies (14 atoms, 5×5×5 k-mesh, bands at 17 k-points): 22 s on 4 vCPUs (Intel Xeon).", "Our DFT code, r²SCAN+SOC single point with band energies, 2 runs (14 atoms, 48 k-points): 15 s (bands at 12 k-points) and 23 s (with a search for the band edges over many further k-points) on 16 vCPUs (Intel Xeon).", "Together these used 38 vCPU-minutes."]}}